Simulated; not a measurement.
{"formula": "Fe3Rh2Pt", "space_group": "P4/mmm", "property": "electric field gradients and quadrupole couplings", "method": {"name": "r²SCAN", "program": "dft", "known_error": "These runs use the DFT code's usual PAW data, as the ground state did."}, "notes": ["The gradients are for atoms at rest. Vzz is the tensor's principal value of largest size. A site's number counts its element's sites in the structure's order.", "Spin–orbit coupling is left out, which can move the gradients at and beside Pt. In our tests it moved some heavy elements' by next to nothing, and Bi's in Bi₂Se₃ by over half.", "We haven't compared a gradient at Pt with measurement, so the known error doesn't cover it.", "The gradients are those of the magnetic state, whose order, uneven filling of the orbitals or slight distortion can give a site a gradient or an asymmetry that the structure's symmetry forbids. Where it makes a site's atoms differ, the largest is given.", "The remaining notes are on the crystal's structure and ground state.", "r²SCAN puts the magnetic metals Cr, Fe and Co too low in energy beside many of their compounds, so one that has been made can seem unstable, most of all where that element is among its competing phases.", "r²SCAN can give a metal moments that are too large, or that the real one lacks, and can choose the wrong order."], "caution": "Some of these results are doubtful; see the notes after them.", "values": {"sites": {"Fe1": {"Vzz_1e21_V_per_m2": -1.93, "asymmetry": 0.0}, "Fe2": {"Vzz_1e21_V_per_m2": -0.87, "asymmetry": 0.0}, "Rh": {"Vzz_1e21_V_per_m2": 3.54, "asymmetry": 0.0}, "Pt": {"Vzz_1e21_V_per_m2": 5.72, "asymmetry": 0.0, "Vzz_axis": "along c"}}}, "structure": {"cell": {"a": 2.816, "c": 10.162}, "sites": [["Fe", "1a", 0, 0, 0], ["Fe", "2g", 0, 0, 0.3248], ["Rh", "2h", 0.5, 0.5, 0.1641], ["Pt", "1d", 0.5, 0.5, 0.5]], "relaxed_in": "r²SCAN", "starting_structure": "a calculated one from the Alexandria database"}, "ground_state": {"method": "r²SCAN", "program": "dft", "energy_above_hull_meV_per_atom": 39, "magnetic_order": "antiferromagnetic", "kind_of_order_is_decided_in_this_method": false}, "notes_on_the_results": {"notes": ["By Löwdin's projections in the DFT code, Pt's d orbitals hold 9.07 electrons, and dxy + dx²−y² − (dxz + dyz)/2 − dz² is −0.05, with z along the axis of Vzz. These counts move charge from anions to cations, so they compare only between sites with like neighbours, and to about 0.03 electron. A positive imbalance makes Vzz more positive, but uneven p orbitals, which aren't counted, often outweigh it.", "The gradient at Pt is what is left of large parts that cancel.", "At Fe1, Fe2 and Rh, a coarser mesh of k-points may change the gradient by up to a quarter, or by 0.04 × 10²¹ V/m² where it is small.", "The remaining notes are on the crystal's structure and ground state.", "Against the structure on which the magnetic orders were first compared, the lowest one's relaxation strains the crystal by up to 1.7% and shifts atoms by up to 0.05 Å."]}, "run_times": {"this_property": ["r²SCAN single point with electric field gradients (12 atoms, 1,152 k-points, spin-polarised): 33 s on 16 vCPUs (Intel Xeon).", "r²SCAN single point with electric field gradients on a coarser k-mesh as a check (12 atoms, 675 k-points, spin-polarised): 88 s on 4 vCPUs (Intel Xeon).", "r²SCAN single point (12 atoms, 576 k-points, spin-polarised): 20 s on 16 vCPUs (AMD EPYC).", "Together these used 20 vCPU-minutes."]}}